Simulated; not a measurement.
{"formula": "ScIrZn4", "space_group": "F-43m", "property": "Mössbauer parameters", "of": {"nucleus": "193Ir"}, "method": {"name": "r²SCAN", "program": "dft", "known_error": "In our tests its isomer shifts missed 7 measured ones by 0.12 mm/s on average, of a range of 2.5, but none was in an alloy."}, "notes": ["The parameters are for atoms at rest. They are calculated with harder PAW data than usual. Velocities are for the γ ray of 73 keV.", "The isomer shift is against Ir metal, from the density at the nucleus by a straight line that is fitted to the measured shifts of 7 sites. So few sites make the known error itself unsure, and five of them are complex ions, which we calculated in salts of our own choice.", "The values leave out spin–orbit coupling.", "The remaining notes are on the crystal's structure and ground state.", "In an intermetallic compound, boride, carbide or silicide of a transition metal, the gap in r²SCAN can be too wide as well as too narrow."], "structure": {"cell": {"a": 6.985}, "sites": [["Sc", "4a", 0, 0, 0], ["Ir", "4c", 0.25, 0.25, 0.25], ["Zn", "16e", 0.6245, 0.6245, 0.6245]], "relaxed_in": "r²SCAN", "starting_structure": "a calculated one from the Alexandria database"}, "values": {"sites": {"Ir": {"isomer_shift_mm_per_s": -1.24, "quadrupole_splitting_mm_per_s": 0}}}, "ground_state": {"method": "r²SCAN", "program": "dft", "energy_above_hull_meV_per_atom": 0, "magnetic_order": "none"}, "notes_on_the_results": {"notes": ["By Löwdin's projections, Ir's d orbitals hold 8.39 electrons. These counts move charge from anions to cations, so they compare only between sites with like neighbours, and to about 0.03 electron."]}, "run_times": {"this_property": ["r²SCAN single point with electric field gradients (6 atoms, 432 k-points, 800 eV cutoff): 14 s on 4 vCPUs (AMD EPYC).", "r²SCAN single point (6 atoms, 432 k-points): 7 s on 4 vCPUs (AMD EPYC).", "Together these used 84 vCPU-seconds."]}}